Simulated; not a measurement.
{"material": "amorphous InGaZnO₄", "defect": "C in place of O", "method": "These results are calculated by density functional theory, in the hybrid HSE06 unless a key names another functional. The film is modelled by 6 periodic cells, with no surface, which were chosen from 8 for a low energy and a wide gap. First the learned potential PET-MAD-S 1.6 quenched them from the melt at about 60 K/ps, with springs to keep hot anions from pairing. r²SCAN then aged each by keeping whichever of over 100 local disturbances lowered it, and r²SCAN+rVV10 relaxed it to zero stress. Plain r²SCAN then relaxed its atoms once more. Each site is a random O atom of a cell. The film only relaxes about the defect, and isn't melted or annealed with it, so an impurity that was there during growth may be bonded otherwise. Our plane-wave PAW DFT code relaxed each charge at fixed volume and spin, first in r²SCAN (500 eV) from distorted starts and from the neighbouring charges' structures, and then in HSE06 (450 eV) from the best of those, at the k-point (¼, ¼, ¼), with Γ too for the band edges. Spin–orbit coupling and zero-point motion are left out. Charged cells have Kumagai and Oba's correction, and vertical levels that of Gake et al., both in our own code, with the film's dielectric constants from perturbation theory in r²SCAN, at Γ in one to three of its cells.", "known_error": "In our tests, mostly on vacancies, H and main-group guests in oxides and nitrides, a site's thermodynamic level in HSE06 moved by 0.05 eV in VASP at the same structures (root mean square), by 0.2 in a cell four times as large, and by 0.2 with 60% more starts, which moved a mean of six sites by 0.1. Most hardly moved, and a few by 1 eV or more. Those starts moved HSE06's vertical levels by 0.4 eV, and formation energies in both HSE06 and r²SCAN by 0.2, apart from two sites in Si₃N₄. Where we compared them, HSE06's gaps of such cells lay from about 1.5 eV under measured ones (SiO₂ and AlN) to about 1 over (Nb₂O₅), so whether a level near an edge is in a real film's gap isn't settled.", "check_against_measurements": "In HSE06, eleven vertical levels in amorphous oxides were 0.9 eV from measured absorption, photoemission and detrapping energies (root mean square), which misses our bar of 0.6, though an absorption also has the attraction that these leave out. The error in a change was 1.2 eV, against 2.1 for predicting none. HSE06's thermodynamic levels in two silicate glasses failed against redox potentials in melts: under 80% of pairs were in order, and changes were worse than predicting none. A melt compensates each charge and these cells don't, and the errors follow the defect's charge, by about 1 eV for each unit.", "definitions": "A level is the Fermi level at which two relaxed charges are equal in energy, whatever barrier lies between them. A vertical level keeps the atoms of its first charge, and has no attraction between electron and hole. Each method's edges are its own highest filled and lowest empty levels of the same cell with nothing added. They can be tail states, and they and the film's own traps can lie on the miscoordinated atoms that a fast quench leaves. U is the level at which a charge gains an electron less that at which it loses one. It is given only at sites where every carrier is on or beside the defect, so its mean needn't be the difference of the mean levels. A carrier counts as spread if under about half of it lies in a sphere of 15 atoms' volume. So small a cell can't hold a shallow, hydrogen-like state. A state with no unpaired electron is spin-restricted. Each method has its own state of each charge, which is the lowest that it found, except that one with a spread carrier has to be 0.7 eV lower to count, and one with a carrier trapped elsewhere 0.5 eV. Charges that weren't tried can be lower, as the film itself can trap further carriers. A bond is any contact within 0.45 Å of the covalent radii's sum that no third atom bridges at over 80°. Formation energies have the Fermi level at the method's own valence edge, and exchange atoms with graphite and O₂ molecules. They leave out what the glass itself gained, where undoing the defect shows a gain. An atom's spin or share is that in its Voronoi cell.", "charges_tried": ["+2", "+1", "0", "−1", "−2"], "site": "3 of 6", "place_angstrom": [6.16, 5.68, 4.44], "bonds_of_the_O_that_was_there_in_r2scan": "Ga at 1.84, In at 2.09, In at 2.33 Å", "the_host_cells_atoms_by_number_of_bonds_in_r2scan": {"Ga": {"4": 9, "5": 6}, "In": {"5": 5, "6": 10}, "O": {"3": 24, "4": 36}, "Zn": {"4": 10, "5": 5}}, "structure_before_relaxing_made_from_the_r2scan_host": {"lattice_angstrom": [[11.193, -0.262, -0.136], [-0.263, 10.803, -0.078], [-0.131, -0.079, 10.673]], "positions_angstrom": {"Ga1": [0.13, 7.38, 0.63], "Ga2": [2.57, 9.74, 6.59], "Ga3": [3.86, 1.04, 4.49], "Ga4": [5.54, 6.13, 0.78], "Ga5": [6.96, 1.76, 7.5], "Ga6": [9.32, 9.32, 11.38], "Ga7": [7.17, 3.53, 2.09], "Ga8": [4.3, 9.15, 3.38], "Ga9": [9.48, 0.46, 6.67], "Ga10": [1.56, 3.1, 3.45], "Ga11": [9.74, 8.74, 3.86], "Ga12": [3.21, 8.13, 0.65], "Ga13": [6.94, 7.1, 3.56], "Ga14": [5.36, 2.3, 10.32], "Ga15": [8.97, 8.47, 6.85], "In16": [2.09, 1.77, 6.79], "In17": [7.76, 2.2, 4.61], "In18": [4.68, 3.79, 7.03], "In19": [1.55, 6.71, 3.29], "In20": [4.29, 6.9, 5.77], "In21": [10.52, 3.91, 1.05], "In22": [4.56, 4.21, 3.6], "In23": [0.8, 10.43, 9.0], "In24": [10.08, 5.67, 8.34], "In25": [3.47, 1.12, 1.37], "In26": [7.38, 5.16, 6.05], "In27": [1.71, 4.87, 6.41], "In28": [4.36, 10.01, 8.98], "In29": [6.05, 9.75, 5.97], "In30": [10.47, 2.58, 8.89], "O31": [6.67, 5.79, 10.16], "O32": [5.87, 8.57, 9.52], "O33": [0.9, 1.2, 2.87], "O34": [2.98, 0.22, 8.07], "O35": [9.38, 7.53, 10.98], "O36": [10.04, 7.03, 6.79], "O37": [8.85, 4.21, 4.88], "O38": [2.71, 8.86, 9.72], "O39": [5.22, -0.16, 4.45], "O40": [5.42, 5.82, 7.2], "O41": [2.51, 4.77, 2.8], "O42": [8.6, 4.72, 1.95], "O43": [3.66, 4.84, 5.39], "O44": [9.15, 9.92, 8.02], "O45": [8.77, 7.16, 3.83], "O46": [5.62, 4.69, 1.85], "O47": [3.22, 7.77, 4.12], "O48": [0.42, 6.83, 9.6], "O49": [-0.2, 3.56, 3.12], "O50": [3.35, 2.34, 3.22], "O51": [8.77, 1.85, 7.92], "O52": [-0.13, 6.12, 1.99], "O53": [9.45, 4.27, 9.84], "O54": [0.45, 5.91, 4.91], "O55": [8.03, 5.49, 7.95], "O56": [7.86, 10.2, 0.2], "O57": [9.86, 1.55, 5.19], "O58": [4.2, 8.91, 6.79], "O59": [9.37, 9.59, 5.44], "O60": [5.9, 2.95, 8.68], "O61": [3.92, 3.08, 0.32], "O62": [7.15, 2.77, 0.35], "O63": [11.04, 4.04, 7.35], "O64": [5.83, 8.32, 4.36], "O65": [7.58, 0.6, 5.98], "O66": [0.3, 1.29, 7.91], "O67": [6.65, 3.17, 6.26], "O68": [9.58, 9.92, 2.47], "O69": [3.78, 6.37, 0.36], "O70": [10.19, 1.86, 0.18], "O71": [6.25, 0.13, 8.1], "O72": [2.97, 10.47, 2.74], "O73": [1.63, 8.0, 1.54], "O74": [8.46, 1.89, 2.61], "O75": [1.28, 3.08, 5.32], "O76": [-0.26, 9.97, 10.75], "O77": [1.03, 9.05, 7.35], "O78": [1.89, 1.07, 10.51], "O79": [2.33, 6.77, 6.89], "O80": [4.07, 2.02, 6.03], "O81": [2.71, 3.54, 7.93], "O82": [0.37, 8.59, 4.12], "O83": [4.63, 8.82, 1.57], "O84": [7.16, 8.22, 7.02], "O85": [6.14, 2.79, 3.45], "O86": [6.78, 7.31, 1.72], "O87": [5.08, 0.62, 0.07], "O88": [1.14, 3.99, 0.0], "O89": [2.34, 0.1, 5.33], "Zn90": [9.83, 5.36, 3.58], "Zn91": [2.28, 2.82, 9.67], "Zn92": [7.39, 9.79, 8.87], "Zn93": [10.49, 3.36, 5.53], "Zn94": [0.44, 1.03, 1.0], "Zn95": [2.74, 4.76, 0.84], "Zn96": [8.29, 6.26, 0.84], "Zn97": [6.44, 6.92, 8.48], "Zn98": [6.34, 9.05, 0.74], "Zn99": [7.48, 4.16, 9.4], "Zn100": [1.2, 10.24, 3.52], "Zn101": [8.39, 1.27, 0.77], "Zn102": [10.22, 1.29, 3.25], "Zn103": [0.48, 7.66, 5.94], "Zn104": [1.86, 7.53, 8.55], "C105": [6.16, 5.68, 4.44]}}, "gap_in_hse06_ev": 2.7, "gap_in_r2scan_ev": 1.5, "levels": [{"charges": "+2/+1", "above_valence_edge_in_hse06_ev": 3.46, "below_conduction_edge_in_hse06_ev": -0.76, "above_valence_edge_in_r2scan_ev": 2.41, "notes_on_hse06": ["Here it lies above the conduction edge, so charge +1 is at best metastable."]}, {"charges": "+1/0", "above_valence_edge_in_hse06_ev": 2.88, "below_conduction_edge_in_hse06_ev": -0.18, "above_valence_edge_in_r2scan_ev": 1.98, "notes_on_hse06": ["Here it lies above the conduction edge, so charge 0 is at best metastable."]}, {"charges": "0/−1", "above_valence_edge_in_hse06_ev": 2.75, "below_conduction_edge_in_hse06_ev": -0.05, "above_valence_edge_in_r2scan_ev": 1.66, "notes_on_hse06": ["Here it lies above the conduction edge, so charge −1 is at best metastable."]}, {"charges": "−1/−2", "above_valence_edge_in_hse06_ev": 2.65, "below_conduction_edge_in_hse06_ev": 0.06, "above_valence_edge_in_r2scan_ev": 1.86, "notes_on_hse06": ["Here neither charge is the lowest anywhere in the gap."]}, {"charges": "+2/0", "above_valence_edge_in_hse06_ev": 3.17, "below_conduction_edge_in_hse06_ev": -0.47, "above_valence_edge_in_r2scan_ev": 2.19, "notes_on_hse06": ["Here it lies above the conduction edge, so charge 0 is at best metastable."]}, {"charges": "+1/−1", "above_valence_edge_in_hse06_ev": 2.81, "below_conduction_edge_in_hse06_ev": -0.11, "above_valence_edge_in_r2scan_ev": 1.82, "notes_on_hse06": ["Here it lies above the conduction edge, so charge −1 is at best metastable."]}, {"charges": "0/−2", "above_valence_edge_in_hse06_ev": 2.7, "below_conduction_edge_in_hse06_ev": 0.0, "above_valence_edge_in_r2scan_ev": 1.76, "notes_on_hse06": ["Here neither charge is the lowest anywhere in the gap."]}], "vertical_levels": [{"from_charge": "+1", "to_charge": "+2", "above_valence_edge_in_hse06_ev": 1.42, "below_conduction_edge_in_hse06_ev": 1.28}, {"from_charge": "0", "to_charge": "+1", "above_valence_edge_in_hse06_ev": 1.19, "below_conduction_edge_in_hse06_ev": 1.51}, {"from_charge": "−1", "to_charge": "−2", "above_valence_edge_in_hse06_ev": 3.75, "below_conduction_edge_in_hse06_ev": -1.05, "notes_on_hse06": ["Here it lies within the conduction band."]}, {"from_charge": "−2", "to_charge": "−1", "above_valence_edge_in_hse06_ev": 1.69, "below_conduction_edge_in_hse06_ev": 1.01}], "u_by_charge_in_hse06_ev": {"+1": -0.59, "0": -0.13, "−1": -0.1}, "states_in_hse06": [{"charge": "+2", "unpaired_electrons": 0, "carriers": "on or beside the defect", "lowest_of_the_charges_tried_at_fermi_levels": "throughout the gap", "formation_energy_in_r2scan_ev": 2.66, "correction_included_in_hse06_ev": 0.56, "bonds_of_the_added_C": "O at 1.25, O at 1.29, Ga at 1.99 Å", "new_bonds_between_anions": ["O46–C105 at 1.26 Å", "O86–C105 at 1.29 Å"], "shortest_new_or_shortened_unbridged_contacts_between_the_films_cations": ["Ga13–In26 at 2.48 Å"], "other_minima": [{"uncorrected_energy_over_this_in_hse06_ev": 0.85, "unpaired_electrons": 0}], "unpaired_electrons_tried_in_either_method": [0, 2], "starts": {"HSE06": 3, "r²SCAN": 20}, "largest_force_ev_per_angstrom": 0.034, "relaxed_positions_of_atoms_that_moved_over_0.15_angstrom": {"Ga4": [5.4, 6.86, 0.03], "Ga7": [7.49, 3.39, 2.09], "Ga9": [9.34, 0.4, 6.58], "Ga12": [3.08, 8.25, 0.71], "Ga13": [7.08, 6.82, 4.26], "In20": [4.15, 6.97, 5.96], "In21": [10.67, 3.93, 0.98], "In22": [4.37, 4.14, 3.57], "In26": [7.57, 5.1, 5.97], "O32": [5.54, 8.41, 9.8], "O37": [8.94, 4.04, 4.77], "O38": [2.58, 9.0, 9.79], "O40": [5.25, 5.86, 7.35], "O44": [9.34, 10.0, 7.95], "O45": [8.81, 7.16, 3.62], "O46": [5.22, 5.65, 2.24], "O55": [8.09, 5.32, 7.92], "O59": [9.04, 9.49, 5.4], "O64": [5.76, 8.07, 4.74], "O66": [0.51, 1.43, 8.05], "O69": [3.61, 6.53, 0.13], "O74": [8.35, 1.78, 2.62], "O84": [7.26, 8.38, 7.43], "O85": [6.22, 3.23, 3.38], "O86": [6.57, 7.2, 1.59], "Zn92": [7.56, 9.87, 8.85], "Zn97": [6.67, 6.73, 8.29], "Zn98": [6.0, 9.71, 0.71], "C105": [6.16, 6.42, 2.54]}}, {"charge": "+1", "unpaired_electrons": 1, "carriers": "on or beside the defect", "formation_energy_in_r2scan_ev": 5.07, "correction_included_in_hse06_ev": 0.07, "bonds_of_the_added_C": "O at 1.35, Ga at 1.90, In at 2.14 Å", "new_bonds_between_anions": ["O64–C105 at 1.35 Å"], "atoms_with_most_spin": [{"atom": "C105", "spin": 0.67}, {"atom": "O64", "spin": 0.15, "from_the_added_atom_angstrom": 1.4, "bonds": "C at 1.35, In at 2.19, In at 2.30 Å"}], "other_minima": [{"uncorrected_energy_over_this_in_hse06_ev": -0.52, "unpaired_electrons": 1, "carriers": "some spread over the cell"}, {"uncorrected_energy_over_this_in_hse06_ev": 0.35, "unpaired_electrons": 1}], "unpaired_electrons_tried_in_either_method": [1, 3], "starts": {"HSE06": 4, "r²SCAN": 17}, "largest_force_ev_per_angstrom": 0.038, "relaxed_positions_of_atoms_that_moved_over_0.15_angstrom": {"Ga3": [3.99, 0.94, 4.49], "Ga8": [4.11, 9.07, 3.33], "Ga9": [9.27, 0.39, 6.53], "Ga13": [7.57, 6.55, 2.99], "In20": [4.11, 6.91, 5.96], "In21": [10.68, 3.89, 0.98], "In22": [4.4, 4.14, 3.56], "In26": [7.44, 5.31, 6.06], "O31": [6.55, 5.68, 10.1], "O39": [5.23, -0.47, 4.46], "O40": [5.27, 5.83, 7.34], "O42": [8.32, 4.99, 2.09], "O44": [9.22, 10.0, 7.9], "O45": [9.25, 7.09, 3.47], "O46": [5.57, 4.86, 2.0], "O52": [-0.03, 6.04, 1.89], "O53": [9.38, 4.38, 9.97], "O59": [9.09, 9.5, 5.33], "O64": [5.82, 7.7, 4.85], "O65": [7.43, 0.64, 5.9], "O66": [0.57, 1.48, 8.12], "O82": [0.44, 8.72, 4.21], "O84": [7.21, 8.32, 7.27], "O86": [6.91, 7.37, 1.47], "Zn90": [10.06, 5.22, 3.62], "Zn93": [10.43, 3.25, 5.66], "Zn96": [8.37, 6.12, 0.41], "C105": [6.55, 6.59, 4.6]}}, {"charge": "0", "unpaired_electrons": 0, "carriers": "on or beside the defect", "formation_energy_in_r2scan_ev": 7.05, "bonds_of_the_added_C": "O at 1.48, Ga at 1.95, In at 2.15, In at 2.19 Å", "new_bonds_between_anions": ["O85–C105 at 1.48 Å"], "other_minima": [{"uncorrected_energy_over_this_in_hse06_ev": -0.06, "unpaired_electrons": 0, "carriers": "some spread over the cell"}, {"uncorrected_energy_over_this_in_hse06_ev": 0.46, "unpaired_electrons": 2, "carriers": "some away from the defect"}], "unpaired_electrons_tried_in_either_method": [0, 2], "starts": {"HSE06": 3, "r²SCAN": 27}, "largest_force_ev_per_angstrom": 0.015, "relaxed_positions_of_atoms_that_moved_over_0.15_angstrom": {"Ga7": [7.28, 3.6, 1.99], "Ga9": [9.3, 0.38, 6.58], "Ga13": [6.93, 6.86, 3.52], "In17": [7.88, 2.35, 4.73], "In22": [4.35, 4.4, 3.52], "O37": [9.02, 4.22, 5.04], "O41": [2.39, 4.7, 2.73], "O45": [8.78, 7.17, 3.67], "O46": [5.54, 4.41, 1.63], "O50": [3.51, 2.37, 3.23], "O59": [9.21, 9.53, 5.39], "O64": [5.79, 8.05, 4.44], "O66": [0.55, 1.44, 8.12], "O74": [8.2, 1.91, 2.67], "O85": [6.68, 3.79, 3.74], "Zn91": [2.22, 2.7, 9.58], "Zn93": [10.57, 3.25, 5.6], "C105": [6.29, 5.14, 4.2]}}, {"charge": "−1", "unpaired_electrons": 1, "carriers": "on or beside the defect", "formation_energy_in_r2scan_ev": 8.71, "correction_included_in_hse06_ev": 0.14, "bonds_of_the_added_C": "Ga at 1.91, In at 2.12, In at 2.25, In at 2.52 Å", "atoms_with_most_spin": [{"atom": "C105", "spin": 0.72}], "other_minima": [{"uncorrected_energy_over_this_in_hse06_ev": 0.85, "unpaired_electrons": 1, "carriers": "some spread over the cell"}], "unpaired_electrons_tried_in_either_method": [1], "starts": {"HSE06": 2, "r²SCAN": 16}, "largest_force_ev_per_angstrom": 0.011, "relaxed_positions_of_atoms_that_moved_over_0.15_angstrom": {"Ga9": [9.32, 0.38, 6.58], "In20": [4.15, 6.81, 5.86], "O39": [5.06, -0.15, 4.59], "O40": [5.15, 5.83, 7.42], "O43": [3.51, 4.78, 5.48], "O45": [8.83, 7.16, 3.66], "O64": [6.14, 8.71, 4.03], "O66": [0.4, 1.35, 8.06], "C105": [6.02, 5.83, 4.49]}}, {"charge": "−2", "unpaired_electrons": 0, "formation_energy_in_r2scan_ev": 10.57, "correction_included_in_hse06_ev": 0.54, "bonds_of_the_added_C": "Ga at 1.90, In at 2.11, In at 2.21, In at 2.21 Å", "unpaired_electrons_tried_in_either_method": [0], "starts": {"HSE06": 1, "r²SCAN": 9}, "largest_force_ev_per_angstrom": 0.023, "relaxed_positions_of_atoms_that_moved_over_0.15_angstrom": {"Ga3": [3.78, 1.14, 4.56], "Ga9": [9.31, 0.39, 6.58], "In22": [4.68, 4.39, 3.7], "O39": [4.98, -0.16, 4.68], "O40": [5.0, 5.81, 7.64], "O43": [3.5, 4.75, 5.51], "O45": [8.79, 7.16, 3.67], "O64": [6.22, 8.88, 3.91], "O66": [0.37, 1.34, 8.05], "O79": [2.19, 6.81, 6.85], "O88": [1.21, 4.04, 0.14], "C105": [5.89, 5.99, 4.62]}}]}